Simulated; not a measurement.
{"formula": "Ba2Ni5Ge4", "space_group": "C2/m", "property": "electric field gradients and quadrupole couplings", "method": {"name": "r²SCAN", "program": "our DFT code", "known_error": "In our tests on 74 crystals, 83 quadrupole couplings of various elements lay typically 10% from the measured ones, and within 25% four times in five, though small ones can be far off."}, "notes": ["The gradients are for atoms at rest. Vzz is the tensor's principal value of largest size. A coupling is the size of eQVzz/h, for the isotope's tabulated quadrupole moment Q (Stone, IAEA, INDC(NDS)-0833, 2021). A site's number counts its element's sites in the structure's order."], "caution": "Some of these results are doubtful; see the notes after them.", "structure": {"cell": {"a": 12.461, "b": 4.019, "c": 9.578, "beta": 118.68}, "sites": [["Ba", "4i", 0.3244, 0, 0.3568], ["Ni", "2a", 0, 0, 0], ["Ni", "4i", 0.1639, 0, 0.9255], ["Ni", "4i", 0.4651, 0, 0.8078], ["Ge", "4i", 0.0323, 0, 0.3022], ["Ge", "4i", 0.3562, 0, 0.9485]], "relaxed_in": "r²SCAN", "starting_structure": "a calculated one from the Materials Project"}, "values": {"sites": {"Ba": {"Vzz_1e21_V_per_m2": -7.29, "asymmetry": 0.4, "Vzz_axis": "at 54° to its shortest bond (to Ge)", "isotope": "137Ba", "quadrupole_coupling_size_MHz": 41.6, "highest_NQR_line_MHz": 21.4}, "Ni1": {"Vzz_1e21_V_per_m2": -2.07, "asymmetry": 0.14, "isotope": "61Ni", "quadrupole_coupling_size_MHz": 8.11, "highest_NQR_line_MHz": 4.07}, "Ni2": {"Vzz_1e21_V_per_m2": -1.96, "asymmetry": 0.49, "isotope": "61Ni", "quadrupole_coupling_size_MHz": 7.7, "highest_NQR_line_MHz": 4.0}, "Ni3": {"Vzz_1e21_V_per_m2": -1.75, "asymmetry": 0.28, "isotope": "61Ni", "quadrupole_coupling_size_MHz": 6.87, "highest_NQR_line_MHz": 3.48}, "Ge1": {"Vzz_1e21_V_per_m2": -7.41, "asymmetry": 0.88, "isotope": "73Ge", "quadrupole_coupling_size_MHz": 35.1, "highest_NQR_line_MHz": 5.46}, "Ge2": {"Vzz_1e21_V_per_m2": -5.07, "asymmetry": 0.15, "isotope": "73Ge", "quadrupole_coupling_size_MHz": 24.0, "highest_NQR_line_MHz": 4.0}}}, "ground_state": {"method": "r²SCAN", "program": "our DFT code", "energy_above_hull_meV_per_atom": 2, "magnetic_order": "none"}, "notes_on_the_results": {"notes": ["The gradient at Ni1, Ni2 and Ni3 is less sure than the known error says. In our repeats of gradients over 0.3 × 10²¹ V/m² that passed our other checks, our DFT code's and VASP's sizes differed by over a quarter at 17 of 48 sites of Ni and 12 of 44 of Ir, against 4% of all others.", "At Ni1, Ni2, Ni3, Ge1 and Ge2, a coarser mesh of k-points may change the gradient by up to a quarter, or by 0.04 × 10²¹ V/m² where it is small.", "Where the asymmetry is near 1, Vzz's sign and axis say little.", "The remaining notes are on the crystal's structure and ground state.", "Learned potentials relaxed some other structures of this formula and put them higher, and DFT didn't calculate them, so one may still be lower."]}, "run_times": {"this_property": ["Our DFT code, r²SCAN single point with electric field gradients, 2 runs (11 atoms): 14 s (432 k-points) and 24 s (972 k-points) on 16 vCPUs (AMD EPYC)."]}}